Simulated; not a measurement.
{"formula": "Ca12Bi4PN3", "space_group": "Im-3m", "property": "orbital make-up of the electronic states", "method": {"name": "r²SCAN+rVV10, with Löwdin's projections of the states", "program": "our DFT code", "known_error": "In our tests on 61 crystals, our DFT code and VASP agreed within 0.05 eV on a centre and 1 point on a share nine times in ten, but another choice of orbitals often changes a share by 10 to 60% of itself, and typically moves a centre by 0.1 eV, or by 0.3 for an early metal's d and 0.7 for a metal's p."}, "notes": ["Our DFT code projects the states on free atoms' orbitals, made orthogonal by Löwdin's method, and our own script averages over energy, so counts and shares are approximate.", "A shell's centre is the mean energy of the middle 80% of its filled states, over all its element's atoms, and its marks are the means around their 10% and 90% points. Its count includes its share of the bonds, so a formally empty shell has one too.", "What a shell has below the lowest energy that is counted, as in the 2s bands of N, O and F, is left out, so its count can be short.", "Energies are from the valence-band top, and states are counted down to −12 eV, or −17 for Bi 6s. A shell may have gaps between its marks, so its centre is a mean and needn't be a level. Weight in a distant band can pull a mark far out, and the centre too.", "The shares of the highest filled and the lowest empty state are means over any states that are degenerate with them. Those within 0.3 eV can differ, since a flatter band nearby can outweigh that state.", "The rest of the states lies in shells that aren't named, such as most elements' outer s, or in no orbital, as between the atoms. Most metals' empty p shells aren't projected on, so their neighbours' counts and shares take in part of that weight.", "The empty d shell of Ca is projected on for the shares, and not for the counts.", "The d shell of Ca is wide enough to take in part of the neighbours' states, so its weight in the filled states can be too high.", "These states are calculated without spin–orbit coupling, which would split Bi 6p, and could mix or swap the make-up of the band edges.", "The remaining notes are on the crystal's structure and ground state.", "The ground state's two gaps alone don't show whether spin–orbit coupling has inverted the bands.", "Without spin–orbit coupling, the gap in r²SCAN+rVV10 of a compound of Pb, Bi or Po can be far wider than the real one, as it is in PbTe and Bi₂Te₃.", "With spin–orbit coupling a gap in r²SCAN+rVV10 is usually too narrow, unless the bands are inverted, so it needn't be nearer the real one than the gap without."], "values": {"filled_shells": {"Bi 6s": {"electrons_per_atom": 1.8, "centre_eV": -10.5, "lower_mark_eV": -10.6, "upper_mark_eV": -10.2}, "Bi 6p": {"electrons_per_atom": 4.9, "centre_eV": -2.01, "lower_mark_eV": -3.2, "upper_mark_eV": -1.1}, "P 3p": {"electrons_per_atom": 5.0, "centre_eV": -1.69, "lower_mark_eV": -3.1, "upper_mark_eV": -0.7}, "N 2p": {"electrons_per_atom": 4.9, "centre_eV": -2.07, "lower_mark_eV": -3.1, "upper_mark_eV": -1.4}}, "shares_within_0.3_eV_of_the_valence_band_top_percent": {"Bi 6p": 41, "P 3p": 22, "N 2p": 20, "Ca 3d": 13, "the rest": 3}, "shares_within_0.3_eV_of_the_conduction_band_bottom_percent": {"Ca 3d": 79, "Bi 6p": 3, "Bi 6s": 1, "the rest": 17}, "shares_of_the_highest_filled_state_percent": {"Bi 6p": 51, "N 2p": 23, "P 3p": 22, "Ca 3d": 2, "the rest": 2}, "shares_of_the_lowest_empty_state_percent": {"Ca 3d": 83, "the rest": 17}}, "structure": {"cell": {"a": 9.985}, "sites": [["Ca", "12d", 0.25, 0, 0.5], ["Ca", "12e", 0.2666, 0, 0], ["Bi", "8c", 0.25, 0.25, 0.25], ["P", "2a", 0, 0, 0], ["N", "6b", 0, 0.5, 0.5]], "relaxed_in": "r²SCAN+rVV10", "starting_structure": "a calculated one from the Alexandria database"}, "ground_state": {"method": "r²SCAN+rVV10", "program": "our DFT code", "energy_above_hull_meV_per_atom": 30, "magnetic_order": "none"}, "run_times": {"this_property": ["Our DFT code, r²SCAN+rVV10 single point with density of states, 2 runs (20 atoms, 4×4×4 k-mesh, 8×8×8 k-mesh for the density of states): 22 s each on 16 vCPUs (AMD EPYC).", "Of these, the runs added for the analysis of the shells (methods run: r²SCAN+rVV10) used 5.9 vCPU-minutes.", "Of these, the runs added for the analysis of the band edges (methods run: r²SCAN+rVV10) used 5.9 vCPU-minutes.", "A calculation may also rest on runs that weren't added for it."]}}